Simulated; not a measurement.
{"title": "FNO breaking the Si–O back bond of (*O)₃SiF, on amorphous SiO₂ with 4.1 F per nm², at site 1", "sort": "cleavage of a back bond", "process": "chemical etching, by neutral molecules or atoms in a vacuum, with no ions, light or solvent", "equation": "(*O)₃SiF + FNO(g) → (*O)₂SiF₂ + *ONO", "notation": "A star marks an atom that is bound to the rest of the solid, a dot a dangling bond, and (g) one molecule or atom in the gas.", "surface": "amorphous SiO₂ with 4.1 F per nm². The values are those of this slab's site 1 alone, and a glass's other sites can differ widely, even with the same formula.", "molecules": ["FNO, nitrosyl fluoride"], "series": [{"series": "A molecule breaks one of a surface atom's bonds (the proton's relay: none; the surface: amorphous SiO₂ with 4.1 F per nm²; the site: 1; the bond: to *O (a back bond); the atom's end groups: F; the atom's bonds to the solid: 3)", "what_changes": "the etchant", "here": "FNO"}, {"series": "A molecule breaks one of a surface atom's bonds (the etchant: FNO; the proton's relay: none; the atom's end groups: F; the atom's bonds to the solid: 3; the kind of bond: one to the solid)", "what_changes": "the surface and its site, and where an atom has unlike bonds the one that breaks", "here": "amorphous SiO₂ with 4.1 F per nm²; site 1; (*O)₃SiF; bond to *O (a back bond)"}, {"series": "A molecule breaks one of a surface atom's bonds (the etchant: FNO; the proton's relay: none; the surface: amorphous SiO₂ with 4.1 F per nm²; the site: 1; the atom's end groups at first: F; the kind of bond: one to the solid; the earlier steps' gas: HF)", "what_changes": "the number of earlier steps on that atom", "here": "0, (*O)₃SiF, bond to *O (a back bond)"}], "method": {"slab": "The slab was cut from a glass that the learned potential PET-MAD-S 1.6 quenched from the melt, and that r²SCAN+rVV10 relaxed to zero stress. Its lower part is held, and the cut bonds there are capped with H or OH. That potential chose which silanols to condense, and annealed the top, and r²SCAN+rVV10 then chose among several forms. F took the place of every silanol's OH, and one Si bears two. For this record DFT relaxed all but the 34 held atoms of the slab's 95 (Si₂₉H₆O₅₄F₆), in a periodic cell of 12.05 by 12.04 Å at 91° (1.45 nm²) that is 25 Å high. The cell's sides and the held atoms' places were set beforehand, with our DFT code, another plane-wave PAW code.", "dft": "Plane-wave PAW DFT in VASP 6.6.1, with a cutoff of 500 eV, the Γ point alone, Gaussian smearing of 0.01 eV and a dipole correction. Each gas is one molecule in a box, at the same cutoff. The PAW datasets are VASP's F_GW_new, H_GW, N_GW_new, O_GW_new and Si, whose projectors are applied in real space on slabs. Structures were converged on r²SCAN+rVV10's own forces, to 0.03 eV/Å unless a doubt says otherwise, by our optimiser, in which a learned potential only chooses the next point. Each energy is then a single point from a fresh start, with its total moment held at a whole number. Where a closed shell on a slab had orbitals that polarise easily, or a narrow gap, a start with opposed moments was tried too, and a triplet if that won, if the gap was narrow or, in r²SCAN+rVV10, if one atom had filled and empty levels close together. A molecule with a small gap was tried at other total moments. Other methods began from r²SCAN+rVV10's moments, and on a slab kept an open shell's total. The lowest state is given, and that search can miss a lower one. The values in HSE06-D3(BJ), rev-vdW-DF2 and RPBE are such single points on r²SCAN+rVV10's structures, and not those methods' own minima or saddles. RPBE has no dispersion term, so can put a state that dispersion binds, as it does a large adsorbed molecule, far too high. Short launches in RPBE start each run, seed its spins, and print the charges of r²SCAN+rVV10's orbitals, which they then hold still. Their energies and forces, of which VASP can warn, aren't used. HSE06's exact exchange is on VASP's coarser grid (PRECFOCK = Fast), which by an estimate puts about 1% of such cases off by 0.02 to 0.05 eV, or over 10% of a small value.", "search": "Paths were searched with the potential PET-MAD (PET-MAD-S 1.6, learned from r²SCAN without spin), with D3(BJ) added. From 3 choices of reacting atoms it relaxed 112 poses with the bonds half made, tried to climb from 16 of them to saddles, and drove the bonds from 10 other starts, and found 26 paths, repeats included. 5 of the lowest paths were then tried in DFT. The record gives one that runs downhill from the gas if there is one, and otherwise the lowest, preferring those without side reactions. Each saddle has a negative curvature in DFT, and was followed down on both sides. A lower path, or another reaction altogether, may exist. Any barrier between the gas and the path's start wasn't searched for in DFT. Beside those counts, a second search from 40 new starts, with another learned potential, offered DFT two further paths. Paths that begin after some other reaction were refused. The lowest product was also sought by a second search, from new starts.", "clusters": "A value “on a cluster” is the slab's in HSE06-D3(BJ), plus the named method's less HSE06-D3(BJ)'s on H5F2NO4Si2, which is cut from each structure around the reacting atoms, with H on its 5 cut bonds. A gas is its own cluster. Those runs are PySCF's, all-electron and scalar-relativistic (X2C), with density fitting and no counterpoise correction. The functionals are in x2c-TZVPPall with added diffuse functions, and the VV10 and rVV10 terms are evaluated on densities that were converged without them. CCSD(T) is on restricted Hartree–Fock orbitals in x2c-TZVPPall, with a frozen core, and without the empty natural orbitals that MP2 and HSE06 hardly fill. MP2 adds those orbitals and the step to x2c-QZVPPall with diffuse functions, without extrapolating. Whatever the cluster leaves out, such as most of a molecule's binding by dispersion, stays the hybrid's. As a test of the cut, the change from r²SCAN+rVV10 to HSE06-D3(BJ) in the barrier differs by 0.11 eV between cluster and slab, or 15% of that value. In six steps of deposition, ωB97M-V's values on a cluster lay a mean 0.07 eV (6%) from its values on the whole slab in our DFT code, mostly binding more, and 0.19 eV (25%) for one adsorption.", "zero_point_terms": "They are harmonic, from the vibrations of 9 atoms at and around the reacting bonds, with all the others held. DFT's are from central differences of 0.03 Å, which soften the turning of an X–H, so that a free H₂'s or HF's reads up to about 200i cm⁻¹. "}, "known_errors": ["Where 17 saddles from the same search were set against experiments, mostly for small molecules on silicon and metals, r²SCAN+rVV10's energy from the gas was off by 0.38 eV on average (70% of their mean size), and too low in 16. Against seven measured activation energies of eliminations from silanes, halodisilanes and germanes in the gas, r²SCAN+rVV10 with zero-point terms was off by 0.18 eV on average (8%), and missed our mark on the changes between like reactions (0.28 eV off, or about 100% of their mean size). On those molecules ωB97M-V (7%) and CCSD(T) (5%) met our marks. The highest step of one atom's removal didn't predict the measured activation energies of eight whole etches of Si and SiO₂, and missed our mark. Three of those, all by halogens or their atoms, had a stage for which no path to a stable product was found, and the other five were off by 0.8 eV on average (about 80%). These checks, and any counts of repeated searches, are from calculations in our DFT code, another code. The quickest 26 of 28 steps that were searched afresh in both codes had the same sort of outcome, though in one a search found only a part of the path. Their r²SCAN+rVV10 barriers and other energies differed by a mean 0.018 eV (under 2%), and by at most 0.05 eV but for two reaction energies (0.13 and 0.28 eV), whose searches probably found different products. The other 2 weren't compared.", "In a random 44 steps with a whole barrier, a harder search from another seed moved that by a mean 0.04 eV (3%), and lowered no highest saddle by over 0.05 eV, but in two it found only a barrier 0.3 or 0.5 eV (5 or 48%) higher. Of eight with a partial or stray path, it lowered one by 1.05 eV (75% of those barriers' mean). Of 11 with no barrier, it gave a saddle in one. ", "Energies are electronic ones, extrapolated to no smearing, with no zero-point, thermal or entropy terms and no spin–orbit coupling. They hold for this slab and coverage, and the slab's size wasn't varied for this case."], "doubts": ["In this step both of the molecule's halves form new bonds. A step in which one atom is taken and the rest escapes as a radical wasn't searched, and may be easier.", "Some of these results are doubtful; see the notes after them."], "reacting_bonds": {"mechanism_searched": "The reacting Si atom gains F, and the O atom from which it parts gains NO.", "site_and_mechanism": "directly", "bonds_to_form": ["Si74–F96", "O63–N97"], "bonds_to_break": ["F96–N97", "Si74–O63"]}, "outcome": "One saddle was found on the path.", "values": [{"quantity": "barrier", "definition": "The energy of the saddle less that of the adsorbed complex. The path itself starts 0.07 eV above the latter, and no barrier between those two was calculated.", "eV": {"r²SCAN+rVV10": 0.74, "CCSD(T) on a cluster": 0.73, "HSE06-D3(BJ)": 0.75, "rev-vdW-DF2": 0.64, "RPBE": 0.53, "ωB97M-V on a cluster": 0.74}, "agreement": "The slab's 3 methods with dispersion span 0.11 eV, or 15% of r²SCAN+rVV10's value.", "zero_point_term_to_add_eV": {"r²SCAN+rVV10": -0.01}}, {"quantity": "saddle's energy from the gas", "definition": "The energy of the saddle less that of the reactants apart. It's negative where the saddle lies below the gas's level.", "eV": {"r²SCAN+rVV10": 0.29, "CCSD(T) on a cluster": 0.46, "HSE06-D3(BJ)": 0.53, "rev-vdW-DF2": 0.33, "RPBE": 0.97, "ωB97M-V on a cluster": 0.48}, "agreement": "The slab's 3 methods with dispersion agree on the sign, and span 0.24 eV, or 83% of r²SCAN+rVV10's value. RPBE, without dispersion, has the same sign as r²SCAN+rVV10.", "zero_point_term_to_add_eV": {"r²SCAN+rVV10": 0.03}}, {"quantity": "reverse barrier", "definition": "The energy of the saddle less that of the path's end.", "eV": {"r²SCAN+rVV10": 1.58, "CCSD(T) on a cluster": 1.77, "HSE06-D3(BJ)": 1.82, "rev-vdW-DF2": 1.57, "RPBE": 2.05, "ωB97M-V on a cluster": 1.72}, "agreement": "The slab's 3 methods with dispersion span 0.25 eV, or 16% of r²SCAN+rVV10's value.", "zero_point_term_to_add_eV": {"r²SCAN+rVV10": 0.0}}, {"quantity": "largest rise", "definition": "Each method's own largest rise from one state to a later one, between the reactants and the products, among the states that it calculated. In r²SCAN+rVV10 it's from the adsorbed complex to the saddle.", "eV": {"r²SCAN+rVV10": 0.74, "CCSD(T) on a cluster": 0.73, "HSE06-D3(BJ)": 0.75, "rev-vdW-DF2": 0.64, "RPBE": 0.97, "ωB97M-V on a cluster": 0.74}, "agreement": "The slab's 3 methods with dispersion span 0.11 eV, or 15% of r²SCAN+rVV10's value.", "zero_point_term_to_add_eV": {"r²SCAN+rVV10": -0.01}}, {"quantity": "adsorption energy", "definition": "The energy of the adsorbed complex less that of the reactants apart. It's negative where the gas binds, before it reacts. Only places near the reacting sites were searched.", "eV": {"r²SCAN+rVV10": -0.45, "CCSD(T) on a cluster": -0.27, "HSE06-D3(BJ)": -0.22, "rev-vdW-DF2": -0.31, "RPBE": 0.44, "ωB97M-V on a cluster": -0.26}, "agreement": "The slab's 3 methods with dispersion agree on the sign, and span 0.23 eV, or 51% of r²SCAN+rVV10's value. RPBE, without dispersion, has the opposite sign to r²SCAN+rVV10.", "zero_point_term_to_add_eV": {"r²SCAN+rVV10": 0.04}}, {"quantity": "reaction energy", "definition": "The energy of the path's end less that of the reactants apart. It's negative where the step releases energy. The product is the minimum in which this path ends, and may not be the lowest.", "eV": {"r²SCAN+rVV10": -1.29, "CCSD(T) on a cluster": -1.31, "HSE06-D3(BJ)": -1.29, "rev-vdW-DF2": -1.25, "RPBE": -1.08, "ωB97M-V on a cluster": -1.24}, "agreement": "The slab's 3 methods with dispersion agree on the sign, and span 0.04 eV, or 3% of r²SCAN+rVV10's value. RPBE, without dispersion, has the same sign as r²SCAN+rVV10.", "zero_point_term_to_add_eV": {"r²SCAN+rVV10": 0.02}}], "rate_constants": {"about": "log₁₀ of rates in s⁻¹ over one saddle at one site, by harmonic transition-state theory. Each takes its method's energies, and r²SCAN+rVV10's quantum vibrations of the atoms that the zero-point terms cover, with those under 50 cm⁻¹ raised to that. The spread is that of the methods with dispersion. It isn't the whole error, since tunnelling, other paths, anharmonic motion and the other atoms' entropy are left out. None is given where a barrier is too low for the theory, or from a molecule that the method binds by under 3kT. They haven't been checked against measurements, and aren't rates of growth or etching.", "tables": [{"of": "From the gas over the saddle. It's for a free site and an ideal gas at 1 Torr, and holds while adsorbed molecules mostly desorb again. None is given where they would mostly fill the site.", "rates": [{"celsius": 25, "log10_per_second": {"r²SCAN+rVV10": -4.7, "CCSD(T) on a cluster": -7.7, "HSE06-D3(BJ)": -8.8, "rev-vdW-DF2": -5.4, "RPBE": -16.2, "ωB97M-V on a cluster": -7.9}, "spread_in_decades": 4.1}, {"celsius": 250, "log10_per_second": {"r²SCAN+rVV10": -2.2, "CCSD(T) on a cluster": -3.9, "HSE06-D3(BJ)": -4.5, "rev-vdW-DF2": -2.5, "RPBE": -8.7, "ωB97M-V on a cluster": -4.0}, "spread_in_decades": 2.3}, {"celsius": 600, "log10_per_second": {"r²SCAN+rVV10": -0.6, "CCSD(T) on a cluster": -1.6, "HSE06-D3(BJ)": -2.0, "rev-vdW-DF2": -0.8, "RPBE": -4.5, "ωB97M-V on a cluster": -1.7}, "spread_in_decades": 1.4}]}, {"of": "From the adsorbed complex over the saddle. The molecule can desorb instead, so this doesn't rank gases by how readily they react.", "rates": [{"celsius": 25, "log10_per_second": {"r²SCAN+rVV10": -0.2, "CCSD(T) on a cluster": 0.0, "HSE06-D3(BJ)": -0.3, "rev-vdW-DF2": 1.5, "RPBE": null, "ωB97M-V on a cluster": -0.2}, "spread_in_decades": 1.8}, {"celsius": 250, "log10_per_second": {"r²SCAN+rVV10": 5.2, "CCSD(T) on a cluster": 5.2, "HSE06-D3(BJ)": 5.1, "rev-vdW-DF2": 6.1, "RPBE": null, "ωB97M-V on a cluster": 5.1}, "spread_in_decades": 1.0}, {"celsius": 600, "log10_per_second": {"r²SCAN+rVV10": 8.0, "CCSD(T) on a cluster": 8.0, "HSE06-D3(BJ)": null, "rev-vdW-DF2": 8.6, "RPBE": null, "ωB97M-V on a cluster": null}}]}, {"of": "Backwards from the path's end over the saddle.", "rates": [{"celsius": 25, "log10_per_second": {"r²SCAN+rVV10": -15.0, "CCSD(T) on a cluster": -18.3, "HSE06-D3(BJ)": -19.1, "rev-vdW-DF2": -14.9, "RPBE": -23.0, "ωB97M-V on a cluster": -17.4}, "spread_in_decades": 4.2}, {"celsius": 250, "log10_per_second": {"r²SCAN+rVV10": -3.6, "CCSD(T) on a cluster": -5.4, "HSE06-D3(BJ)": -5.9, "rev-vdW-DF2": -3.5, "RPBE": -8.1, "ωB97M-V on a cluster": -4.9}, "spread_in_decades": 2.4}, {"celsius": 600, "log10_per_second": {"r²SCAN+rVV10": 2.5, "CCSD(T) on a cluster": 1.4, "HSE06-D3(BJ)": 1.2, "rev-vdW-DF2": 2.6, "RPBE": -0.2, "ωB97M-V on a cluster": 1.7}, "spread_in_decades": 1.4}]}]}, "notes": ["A separate search over sites and conformers found no product of this equation alone that lies more than 0.05 eV below this path's."], "states": {"about": "All of these are r²SCAN+rVV10's, unless a key names another method. An atom's number is its place in the cell, and a bonded neighbour is any atom within about 1.3 times the sum of the covalent radii, which at a saddle can be a mere contact. Energies count from the surface before the step, with any arriving gas far away. An imaginary wavenumber is from DFT's curvature along a direction that the optimiser's model gave, so its size is roughly a lower limit. Stiff vibrations are the harmonic ones above 1300 cm⁻¹, of the atoms around the reacting bonds alone. A slab's gap and edges are those of the whole thin slab at its k-points, surface states and underside included, so they aren't the material's own. Where a molecule has no bound empty level, its LUMO is a state of its box. The dipole is the whole cell's, and is positive where its positive end is on top. Bader's charges are from VASP's smooth valence density, in basins that critic2 found, and in tests lay up to 0.23 e from those of our DFT code (about 6% of Si's, and 10% of H's). ", "in_order": [{"state": "the surface before the step", "is": "a minimum", "lengths_Å": {"Si74–O63": 1.64}, "bonded_neighbours_Å": {"O63": "Si48 1.62, Si74 1.64", "Si74": "F94 1.56, O77 1.61, O78 1.62, O63 1.64"}, "bader_charges_e": {"O63": -1.62, "Si74": 3.26}, "gap_eV": {"r²SCAN+rVV10": 6.49, "HSE06-D3(BJ)": 7.63}, "band_edges_from_the_vacuum_eV": {"r²SCAN+rVV10": {"highest_filled": -8.84, "lowest_empty": -2.35}, "HSE06-D3(BJ)": {"highest_filled": -9.82, "lowest_empty": -2.19}}, "dipole_e_Å": -0.9, "angles_deg": {"Si74–O63–Si48": 125}}, {"state": "the arriving gas", "is": "a molecule of NOF", "lengths_Å": {"F96–N97": 1.54}, "stiff_vibrations_per_cm": [1976], "bonded_neighbours_Å": {"F96": "N97 1.54", "N97": "O98 1.13, F96 1.54"}, "bader_charges_e": {"F96": -0.39, "N97": 0.9}, "homo_lumo_gap_eV": {"r²SCAN+rVV10": 4.02, "HSE06-D3(BJ)": 5.59}}, {"state": "the adsorbed complex", "is": "a minimum off the path, the lowest that was found with the gas whole, which may lie at another site", "energy_eV": -0.45, "lengths_Å": {"F96–N97": 1.64, "F96–Si24": 3.0, "F96–Si52": 3.05}, "stiff_vibrations_per_cm": [2067], "bonded_neighbours_Å": {"Si24": "O28 1.61, O25 1.62, O35 1.63, O9 1.63", "Si52": "O54 1.60, O33 1.61, O61 1.62, O53 1.64", "F96": "N97 1.64", "N97": "O98 1.12, F96 1.64"}, "bader_charges_e": {"Si24": 3.26, "Si52": 3.27, "F96": -0.48, "N97": 0.95, "sum over the atoms from the gas": -0.02}, "gap_eV": {"r²SCAN+rVV10": 3.23, "HSE06-D3(BJ)": 4.89}, "dipole_e_Å": -0.72}, {"state": "the path's start", "is": "a minimum", "energy_eV": -0.38, "lengths_Å": {"Si74–F96": 3.69, "O63–N97": 2.96, "F96–N97": 1.59, "Si74–O63": 1.63}}, {"state": "the saddle", "is": "a saddle", "energy_eV": 0.29, "lengths_Å": {"Si74–F96": 1.64, "O63–N97": 1.9, "F96–N97": 2.26, "Si74–O63": 1.98}, "angles_deg": {"N97–F96–Si74": 103, "O63–Si74–F96": 79, "F96–N97–O63": 67, "Si74–O63–N97": 105}, "stiff_vibrations_per_cm": [2135], "bonded_neighbours_Å": {"O63": "Si48 1.62, Si74 1.98", "Si74": "F94 1.60, F96 1.64, O77 1.63, O78 1.66, O63 1.98", "F96": "Si74 1.64", "N97": "O98 1.11"}, "bader_charges_e": {"O63": -1.34, "Si74": 3.28, "F96": -0.79, "N97": 1.0, "sum over the atoms from the gas": -0.28}, "gap_eV": {"r²SCAN+rVV10": 2.39, "HSE06-D3(BJ)": 3.88}, "dipole_e_Å": -1.15}, {"state": "the path's end", "is": "a minimum", "energy_eV": -1.29, "lengths_Å": {"Si74–F96": 1.57, "O63–N97": 1.55, "F96–N97": 4.12, "Si74–O63": 4.07}, "stiff_vibrations_per_cm": [1891], "bonded_neighbours_Å": {"O63": "N97 1.55, Si48 1.64", "Si74": "F96 1.57, F94 1.57, O78 1.60, O77 1.61", "F96": "Si74 1.57", "N97": "O98 1.14, O63 1.55"}, "bader_charges_e": {"O63": -1.04, "Si74": 3.28, "F96": -0.83, "N97": 0.73, "sum over the atoms from the gas": -0.58}, "gap_eV": {"r²SCAN+rVV10": 3.46, "HSE06-D3(BJ)": 4.98}, "dipole_e_Å": -0.92}]}, "structures": {"about": "Positions in Å of the reacting groups and the atoms that hold them, with the vacuum along +z. The minima and saddles are r²SCAN+rVV10's. The slab is periodic in its plane, so two bonded atoms may be printed a cell apart.", "the path's start": "Si48 7.62 2.44 11.98; O63 7.16 2.82 13.49; Si74 7.42 1.90 14.82; O77 6.22 0.84 14.93; O78 8.78 1.04 14.87; F94 7.33 2.86 16.06; F96 4.43 2.70 12.81; N97 4.46 3.99 13.74; O98 5.02 4.82 13.23", "the saddle": "Si48 7.63 2.41 11.97; O63 6.98 2.71 13.42; Si74 7.31 1.97 15.22; O77 6.09 0.90 15.04; O78 8.63 1.20 14.57; F94 7.82 1.83 16.73; F96 6.54 3.38 15.59; N97 5.52 3.91 13.65; O98 4.57 3.34 13.61", "the path's end": "Si48 7.52 2.57 11.95; O63 6.78 3.34 13.20; Si74 8.05 0.77 16.09; O77 6.92 0.35 15.02; O78 9.51 0.29 15.63; F94 7.73 0.12 17.48; F96 7.99 2.33 16.25; N97 5.25 3.07 13.27; O98 4.79 3.65 14.14"}, "notes_on_the_results": {"doubts": ["This is one patch of 1.5 nm² of one glass, whose sites differ from each other and from other patches'. It has strained small rings, and hollows about 5 Å deep. Its highest filled level lies at its back.", "Another proposed path, which might be lower, came to nothing in DFT. The etchant had already reacted where the path began."]}, "run_times": ["search for the lowest product with the learned potential PET-MAD and D3(BJ), 2 runs (98 atoms): 428 to 502 s each on 16 vCPUs (AMD EPYC, Intel Xeon).", "search for the step's paths with the learned potential PET-MAD and D3(BJ) (98 atoms): 2,489 s on 16 vCPUs (AMD EPYC).", "starts for a second search with the learned potential PET-MAD and D3(BJ) (98 atoms): 510 s on 8 vCPUs (AMD EPYC).", "searches for saddles and their ends with a learned potential, and not DFT (98 atoms): 81 s on one shared H100.", "single points on a second search's paths with the learned potential PET-MAD and D3(BJ) (98 atoms): 67 s on 4 vCPUs (AMD EPYC).", "first guesses at the step's saddles with the learned potential PET-MAD and D3(BJ) (98 atoms): 334 s on 16 vCPUs (Intel Xeon).", "relaxations with a learned potential, and not DFT (98 atoms): 44 s on one shared H100.", "checks of the proposed structures with the learned potential PET-MAD and D3(BJ) (98 atoms): 20 s on 8 vCPUs (Intel Xeon).", "single points of a molecule or a capped cluster in HSE06-D3(BJ), ωB97M-V, r²SCAN+rVV10, in a triple-zeta basis, in PySCF, 5 runs (3 to 14 atoms): 19 to 168 s each on 8 vCPUs (AMD EPYC, Intel Xeon).", "CCSD(T) of a molecule or a capped cluster in a triple-zeta basis, with MP2 in a quadruple-zeta one, in PySCF, 2 runs (3 to 11 atoms): 12 to 88 s each on 8 vCPUs (AMD EPYC, Intel Xeon).", "CCSD(T) of a molecule or a capped cluster in a triple-zeta basis, with MP2 in a quadruple-zeta one, in PySCF, 3 runs (14 atoms): 660 to 796 s each on 16 vCPUs (AMD EPYC)."]}